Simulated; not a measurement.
{"formula": "Zn3TeS2", "space_group": "Cc", "property": "point defect", "of": {"defect": "Ni on Zn's site", "site": ["Zn", "4a", 0.0448, 0.3992, 0.0326]}, "method": {"name": "r²SCAN supercell at one k-point, searched from several starting structures in PBEsol, corrected for its size, and set against HSE06's band edges", "program": "VASP 6.6.1, with our DFT code for the band edges and the permittivity, and pydefect 0.10.1 for the correction", "known_error": "Twenty-nine levels of Ti to Cu, nearly all in tetrahedral semiconductors, were 0.2 eV from measured ones on average, but both in gaps of over 3.5 eV were 0.8 too high; formation energies were 0.5 eV off for Schottky and Frenkel pairs, nearly all in halides, and a like calculation of neutral oxygen vacancies was 0.8 eV off."}, "notes": ["Where Ni has a partly filled d or f shell, its levels are less sure, since r²SCAN misplaces such a shell.", "The remaining notes are on the crystal's structure and ground state.", "The gap in r²SCAN is typically 20 to 30% too narrow, by our tests."], "caution": "Some of these results are doubtful; see the notes after them.", "structure": {"cell": {"a": 6.892, "b": 11.947, "c": 6.883, "beta": 109.35}, "sites": [["Zn", "4a", 0, 0.0813, 0], ["Zn", "4a", 0.0364, 0.2355, 0.5024], ["Zn", "4a", 0.0448, 0.3992, 0.0326], ["Te", "4a", 0.4021, 0.0859, 0.1348], ["S", "4a", 0.4005, 0.2568, 0.6369], ["S", "4a", 0.4021, 0.4171, 0.1359]], "relaxed_in": "r²SCAN", "starting_structure": "a calculated one from the Alexandria database"}, "values": {"host_band_gap_eV": 2.58, "stable_charges": [1, 0, -1], "transition_levels": [{"charges": "+1/0", "above_valence_band_eV": 0.14, "below_conduction_band_eV": 2.43}, {"charges": "0/-1", "above_valence_band_eV": 1.7, "below_conduction_band_eV": 0.88}], "formation_energy_with_fermi_level_at_valence_band_top_eV": {"+2": 0.69, "+1": 0.32, "0": 0.47, "-1": 2.17, "-2": 5.06}, "formation_energy_with_fermi_level_in_mid_gap_eV": 0.47, "growth_for_these_energies": {"favours_the_defect": "most", "chemical_potentials_from_elements_at_0_K_eV": {"Ni": -0.03, "Zn": -0.77}, "in_equilibrium_with": ["the phases into which the crystal would decompose, in its place", "solid ZnTe from the Materials Project", "solid Ni₃Te₄ (structure by analogy)", "solid Ni₃Te₂ (structure by analogy)"]}, "unpaired_electrons": {"+1": 3, "0": 2, "-1": 1}, "capture_of_a_carrier": {"charge_before": -1, "captures": "hole", "zero_phonon_line_eV": 1.7, "relaxation_energy_eV": 0.2, "mean_phonon_energy_meV": 24, "huang_rhys_factor": 8.4, "classical_barrier_to_nonradiative_capture_eV": 2.81, "emission_peak_if_radiative_eV": 1.5, "emission_width_at_300_K_eV": 0.25}}, "ground_state": {"method": "r²SCAN", "program": "our DFT code", "energy_above_hull_meV_per_atom": 42, "magnetic_order": "none"}, "notes_on_the_results": {"notes": ["Charges from +2 to −2 were calculated, in a supercell of 48 atoms whose images lie 10.5 Å apart. There, at one mean-value k-point, away from Γ, VASP relaxed 25 defect structures with PBEsol, and then, with r²SCAN, the best at each charge that the defect held. A relaxation stops, often at its first step in the second functional, once it is predicted to gain under 4 meV more in the first or 8 meV in the second, and that gain is counted. One that runs out of steps may have up to 50 meV left. The size correction (after Kumagai and Oba) uses a static permittivity of 9.6 to 9.7 by axis. Of three sites it is on the one that is lowest at a charge of 0, by 0.23 and 0.29 eV in PBEsol. Its other charges were started only there, and on another site its levels may differ.", "Aligned by the mean electrostatic potential, HSE06's valence-band top lies 0.33 eV below r²SCAN's, and its conduction-band bottom 0.20 eV above r²SCAN's, whose gap is 2.05 eV with the supercell's settings. These values leave out spin–orbit coupling, which narrows the ground state's gap by 0.10 eV. Unless it is said below, a deep level stays put while those edges move, so its depth changes by that edge's shift.", "At a charge of 0, with two unpaired electrons and 78% of the atoms' spin on one Ni, it has 2 S at 2.27 Å and 2 Te at 2.60 Å, where Zn had 2 S at 2.34 Å and 2 Te at 2.59 to 2.63 Å. At a charge of −1, with one unpaired electron and 88% of the atoms' spin on one Ni, it has 2 S at 2.24 Å and 2 Te at 2.58 Å, where Zn had 2 S at 2.34 Å and 2 Te at 2.59 to 2.63 Å. At a charge of +1, with three unpaired electrons and 58% of the atoms' spin on one Ni, it has 2 S at 2.25 Å and 2 Te at 2.53 to 2.57 Å, where Zn had 2 S at 2.34 Å and 2 Te at 2.59 to 2.63 Å.", "These energies put the crystal 42 meV per atom above its competing phases of other formulas, so it is taken as level with them, which narrows the chemical potentials' range or fixes them.", "At a charge of −1 the defect can capture a hole from the valence-band top, which frees 1.70 eV. The atoms then move, by 1.8 amu^½ Å in mass-weighted distance, and give 0.20 eV to phonons, so the emission peaks at 1.50 eV. Of that relaxation, 0.10 eV is the correction for the cell's size, mostly for the ions' polarisation beyond it. The motion and its forces are only those within the cell. By the forces that set off that motion, the phonons' mean energy is 24 meV, and so the Huang–Rhys factor is 8.4. That makes the band 0.16 eV wide at half its height in the cold, and 0.25 eV at 300 K. The two states' parabolas cross 2.8 eV up, which is the classical barrier to capture without light. Any error in HSE06's gap passes into these energies. Stiff modes rule the phonons' mean energy, so the Huang–Rhys factor is a lower bound. This isn't the light of a transition within Ni's own d or f shells, which wasn't calculated. In our tests in GaN, this method's emission peaks were 0.15 to 0.9 eV too low.", "With the Fermi level less than 0.41 eV below the conduction-band bottom its energy is below zero, so it would form until it had pushed the Fermi level back.", "At a charge of +2, where it isn't stable, the last carriers may be the band's own, which only so small a cell holds near the defect. The level (+1/0) lies inside r²SCAN's own valence band, and would leave the gap if it moved with that edge to HSE06's. An electron that might trap itself beside it wasn't sought. Only the nearest neighbours are listed, so longer bonds may be left out. HSE06 often makes so wide a gap too narrow, by a few tenths of an eV or, in the widest, by over 2 eV, so levels may lie further from one edge or both than is given, and one just inside the true gap may be missed. The edges' error also passes into the formation energies of charged states, and of those with a shallow or localised carrier."]}, "run_times": {"this_property": ["Our DFT code, r²SCAN single point (12 atoms, 36 k-points): 11 s on 4 vCPUs (Intel Xeon 6975P-C).", "Our DFT code, HSE06 single point (12 atoms, 36 k-points): 83 s on 16 vCPUs (Intel Xeon).", "Our DFT code, r²SCAN single point with band energies (12 atoms, 80 k-points, bands at 4 k-points): 13 s on 4 vCPUs (Intel Xeon 6975P-C).", "Our DFT code, r²SCAN DFPT Γ-point phonons, permittivity and Born charges with their ground state (12 atoms, 4×4×4 k-mesh, further k-points of its own for the field's response): 1.8 min on 16 vCPUs (AMD EPYC).", "pydefect, finite-size charge corrections, 24 runs: 1 to 3 s each on 4 vCPUs (AMD EPYC), summing to 48 s.", "Its runs, timed or not, include those on the perfect crystal, and any on an element, but not those behind its hull of competing phases."]}}